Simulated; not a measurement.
{"formula": "CdSiAs2", "space_group": "I-42d", "property": "point defect", "of": {"defect": "Li on Cd's site"}, "method": {"name": "r²SCAN supercell at one k-point, searched from several starting structures in PBEsol, corrected for its size, and set against HSE06's band edges", "program": "VASP 6.6.1, with our DFT code for the band edges and the permittivity, and pydefect 0.10.1 for the correction", "known_error": "Twenty-four acceptors' levels were 0.26 eV from measured ones on average, and mostly too deep; formation energies were 0.5 eV off for Schottky and Frenkel pairs, nearly all in halides, and a like calculation of neutral oxygen vacancies was 0.8 eV off."}, "notes": ["Charges from +1 to −1 were calculated, in a supercell of 48 atoms whose images lie 10.8 Å apart. There, at one mean-value k-point, away from Γ, VASP relaxed six defect structures with PBEsol, and then, with r²SCAN, the best at each charge that the defect held. A relaxation stops, often at its first step in the second functional, once it is predicted to gain under 4 meV more in the first or 8 meV in the second, and that gain is counted. One that runs out of steps may have up to 50 meV left. The size correction (after Kumagai and Oba) uses a static permittivity of 13.5 to 14.1 by axis.", "Only the nearest neighbours are listed, so longer bonds may be left out."], "caution": "Some of these results are doubtful; see the notes after them.", "values": {"host_band_gap_eV": 1.43, "stable_charges": [0, -1], "transition_levels": [{"charges": "0/-1", "above_valence_band_eV": 0.02, "below_conduction_band_eV": 1.41, "kind": "shallow acceptor"}], "formation_energy_with_fermi_level_at_valence_band_top_eV": {"0": 0.76, "-1": 0.78}, "formation_energy_with_fermi_level_in_mid_gap_eV": 0.06, "growth_for_these_energies": {"favours_the_defect": "most", "chemical_potentials_from_elements_at_0_K_eV": {"Li": -1.2, "Cd": -0.47}, "in_equilibrium_with": ["solid SiAs (structure by analogy)", "solid LiCdAs from the Materials Project", "solid Li₃Si₃As₇ (structure by analogy)"]}}, "structure": {"cell": {"a": 5.918, "c": 10.937}, "sites": [["Cd", "4a", 0, 0, 0], ["Si", "4b", 0, 0, 0.5], ["As", "8d", 0.2905, 0.25, 0.125]], "relaxed_in": "r²SCAN", "starting_structure": "a calculated one from the Materials Project"}, "ground_state": {"method": "r²SCAN", "program": "our DFT code", "energy_above_hull_meV_per_atom": 0, "magnetic_order": "none"}, "notes_on_the_results": {"notes": ["Aligned by the mean electrostatic potential, HSE06's valence-band top lies 0.20 eV below r²SCAN's, and its conduction-band bottom 0.15 eV above r²SCAN's, whose gap is 1.08 eV with the supercell's settings. Unless it is said below, a deep level stays put while those edges move, so its depth changes by that edge's shift.", "The level (0/−1) is shallow: no deeper state of its hole was found by a search that began in PBEsol, and a hydrogen-like model with a calculated band mass of 0.27 free-electron masses binds it by roughly 0.019 eV.", "At a charge of −1, it has 4 As at 2.53 Å, where Cd had 4 As at 2.65 Å.", "With the Fermi level at the valence-band top, the formation energy is 1.39 eV at a charge of +1. By these runs that charge is never stable, and in a larger cell the defect may not keep it.", "With the Fermi level less than 0.65 eV below the conduction-band bottom its energy is below zero, so it would form until it had pushed the Fermi level back.", "The remaining notes are on the crystal's structure and ground state.", "At its size, the gap in r²SCAN is typically 20 to 40% too narrow, by our tests, and can be under half the real one."]}, "run_times": {"this_property": ["Our DFT code, r²SCAN single point (8 atoms, 75 k-points): 4 s on 4 vCPUs (AMD EPYC).", "Our DFT code, HSE06 single point with band energies (8 atoms, 75 k-points, bands at 4 k-points): 55 s on 16 vCPUs (Intel Xeon).", "Our DFT code, r²SCAN single point with band energies (8 atoms, 5×5×5 k-mesh, bands at 4 k-points): 9 s on 4 vCPUs (AMD EPYC).", "Our DFT code, r²SCAN DFPT Γ-point phonons, permittivity and Born charges with their ground state (8 atoms, 147 k-points, 147-point k-mesh for the density and further k-points of its own for the field's response): 3.1 min on 4 vCPUs (Intel Xeon 6975P-C).", "pydefect, finite-size charge corrections, 6 runs: 2 s each on 4 vCPUs, summing to 12 s.", "Its runs, timed or not, include those on the perfect crystal, and any on an element, but not those behind its hull of competing phases."]}}